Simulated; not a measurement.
{"material": "amorphous Si₆₈Y₂₀B₁₂ oxynitride with 60% N", "nominal_atomic_percent": {"B": 4.97, "N": 35.16, "O": 23.44, "Si": 28.15, "Y": 8.28}, "how_its_cells_were_made": "The learned potential PET-MAD-S 1.6 cooled 6 melts of about 100 atoms (starting temperature 4200 to 4400 K) at 110 to 120 K/ps, with its pressure corrected to DFT's, to 45% of their starting temperature, and then to 300 K in a few ps. VASP, in r²SCAN+rVV10 without spin, then relaxed each glass's atoms and volume at 0 K. Springs kept the hot anions from pairing. So fast a quench leaves more disorder than a real glass has, and the composition may really crystallise or unmix.", "cell": "Number 3 of 6. One cell's values scatter about the glass's.", "atoms_in_the_cell": {"B": 5, "N": 36, "O": 25, "Si": 29, "Y": 9}, "structure": {"method": "A learned potential's quench, last relaxed in r²SCAN+rVV10 by our DFT code.", "cubic_cell_side_angstrom": 10.715, "positions_angstrom": {"B": [[9.61, 0.41, 7.22], [4.1, 1.98, 1.94], [2.15, 3.52, 1.77], [8.96, 4.43, 9.09], [8.03, 1.2, 9.06]], "N": [[4.94, 9.75, 10.0], [0.64, 6.93, 9.41], [3.11, 7.27, 0.04], [8.88, 8.09, 8.26], [7.47, 4.56, 8.49], [4.58, 0.65, 2.02], [0.66, 6.13, 1.33], [1.5, 8.95, 6.02], [8.28, 6.91, 3.01], [2.68, 2.15, 1.77], [3.09, 9.79, 3.92], [6.77, 1.91, 8.87], [3.05, 7.1, 5.32], [0.69, 1.77, 10.5], [1.02, 3.7, 2.63], [10.39, 9.09, 3.64], [0.01, 1.27, 7.69], [7.44, 2.48, 1.1], [0.29, 9.81, 9.35], [8.81, 5.0, 5.86], [9.66, 10.08, 6.28], [5.78, 9.88, 4.23], [2.81, 7.45, 7.9], [9.31, 5.02, 10.32], [6.95, 10.33, 1.44], [2.83, 4.5, 0.98], [0.4, 0.72, 4.43], [0.0, 6.09, 4.1], [4.39, 9.03, 6.56], [9.72, 3.72, 8.11], [8.96, 7.66, 5.47], [8.3, 0.52, 7.83], [2.93, 6.74, 2.74], [7.47, 2.74, 6.24], [0.22, 3.52, 5.63], [5.36, 4.03, 10.32]], "O": [[5.85, 0.61, 6.45], [0.68, 6.12, 6.66], [7.18, 4.47, 3.91], [6.86, 5.06, 1.47], [9.24, 1.0, 2.41], [2.61, 10.51, 0.2], [3.31, 0.98, 7.65], [5.44, 6.33, 6.76], [9.42, 7.66, 10.69], [9.05, 1.2, 9.97], [1.99, 3.19, 7.47], [2.95, 5.15, 9.19], [6.18, 7.42, 0.46], [5.18, 7.43, 8.95], [0.86, 10.71, 1.84], [4.81, 3.3, 7.76], [9.32, 4.44, 2.49], [3.25, 2.63, 9.71], [4.6, 8.87, 1.54], [4.97, 3.09, 2.12], [4.04, 1.54, 4.4], [7.11, 1.67, 3.61], [5.38, 6.74, 3.9], [3.84, 4.55, 4.39], [7.01, 8.89, 6.53]], "Si": [[1.8, 7.26, 6.46], [6.2, 3.6, 1.08], [3.63, 4.11, 10.26], [10.46, 0.01, 3.02], [10.21, 8.35, 9.28], [0.19, 5.18, 2.69], [2.49, 6.15, 1.3], [4.81, 8.08, 10.54], [3.13, 8.85, 5.3], [0.36, 2.92, 7.28], [7.0, 1.41, 7.21], [7.47, 1.08, 2.1], [3.82, 6.18, 4.07], [4.52, 7.45, 7.42], [4.46, 0.08, 3.67], [2.32, 6.66, 9.3], [6.09, 3.47, 8.87], [8.32, 3.98, 7.06], [9.61, 7.51, 3.97], [10.47, 5.24, 5.61], [0.26, 9.86, 5.22], [10.64, 0.73, 9.4], [5.8, 9.78, 5.9], [1.75, 0.99, 0.8], [5.33, 10.31, 0.86], [10.39, 6.29, 10.67], [3.34, 2.49, 8.09], [7.88, 5.31, 2.69], [8.67, 8.72, 6.7]], "Y": [[2.97, 9.95, 8.77], [2.41, 8.94, 1.99], [7.06, 6.45, 5.37], [6.48, 8.32, 2.59], [5.55, 3.09, 4.6], [9.64, 2.9, 0.71], [1.93, 2.46, 4.4], [8.89, 2.79, 4.4], [7.45, 6.82, 9.56]]}}, "density": {"method": "The volume that VASP's r²SCAN+rVV10 gave after the learned potential's quench.", "known_error": "It was 4% from the measured density (root mean square) in 45 oxide glasses and dense films.", "g_per_cm3": 3.47}, "thermal_conductivity": {"method": "Calculated by the harmonic theory of Allen and Feldman, in r²SCAN+rVV10 without spin, by our plane-wave PAW DFT code. That relaxed the cell's atoms again at its volume, to 0.003 eV/Å, and found its force constants by perturbation theory, at 500 eV and Γ. They were interpolated to 4×4×4 wavevectors, with the long-ranged forces of the Born charges. A mode's diffusivity sums its couplings to the others by the heat flux, and we gave that sum's delta function a Gaussian's standard deviation of 1.6 meV, which is four spacings of the lower half of the modes. The modes have Bose–Einstein statistics, and the structure is frozen at every temperature. Anharmonicity, the long free paths of sound waves, any electrons' heat and a film's interfaces are left out.", "known_error": "It usually reads low, and it failed its check on films. For about 55 bulk oxide glasses at room temperature, it gave a median 0.8 of the measured value, and 0.65 to 1.1 for eight in ten. About a quarter of those were measured as diffusivities, which we multiplied by our own heat capacities. For 19 oxide and nitride films the median was 0.8 too, but that range was 0.5 to 1.6, and it predicted the changes between one laboratory's films no better than assuming none. In–Zn and In–Ga–Zn oxides read 0.45 to 0.75, and no oxide of Hf or Zr could be checked. Other temperatures are nearly unchecked, and the cold values can be much lower still, as Si₃N₄'s was at 100 K.", "at_300_k_w_per_m_k": 0.953, "along_x_y_and_z_at_300_k_w_per_m_k": [1.02, 0.939, 0.902], "by_temperature_w_per_m_k": {"100 K": 0.39, "150 K": 0.592, "200 K": 0.747, "250 K": 0.864, "300 K": 0.953, "400 K": 1.07, "500 K": 1.15, "600 K": 1.19}}, "dielectric_response": {"method": "Perturbation theory in r²SCAN+rVV10 by our DFT code, on a shifted 2×2×2 mesh, with the ions' part from the harmonic modes at Γ. One soft mode can dominate that part in a cell.", "known_error": "These weren't themselves checked against measurements. In 356 oxide cells both constants were a median 2% above those of a method in VASP, whose static constant erred by about 25% against measured oxides. That one was 1.6 to 1.8 times too high for five of nine films with much La or Zr, and only 0.4 to 0.6 of the four highest measured constants, those of Nb₂O₅, SrTa₂O₆, LaLuO₃ and a bismuth borate.", "electronic_dielectric_constant": 3.76, "static_dielectric_constant": 10.0, "mean_born_charges_e": {"B": 2.01, "N": -2.37, "O": -2.09, "Si": 3.24, "Y": 3.71}}, "run_times": ["r²SCAN+rVV10 relaxation, perturbation theory with a field and Allen–Feldman sums in our DFT code (104 atoms): 396 s on 16 vCPUs (AMD EPYC)."]}